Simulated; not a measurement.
{"film": "amorphous Al–Sn–Zn oxide (Al:Sn:Zn = 1:2:4)", "defect": "one H in an oxygen vacancy", "method": "Plane-wave PAW DFT in our DFT code, at the one k-point (¼, ¼, ¼) and at the film's own fixed lattice. r²SCAN found the structures, with the middle of a smooth cutoff at 330 eV in the searches and then at 540 eV. HSE06, DD-PBE0 and HISS are single points at those structures, at 510 eV. DD-PBE0 has 1/ε∞ = 0.287 of exact exchange, by the film's calculated ε∞, and HISS is a double range-separated hybrid. An even number of electrons was relaxed without spin, and then tested for a lower magnetic state in r²SCAN, but in the hybrids only at saddles with a narrow gap. \"HSE06, relaxed\" is no single point, but has each structure converged again in HSE06. At each charge DFT relaxed starting structures about the site, and for a full shell that stayed there a learned potential proposed more. The lowest form at the site was taken, which needn't be the lowest in the cell. Where hops were searched, it then settled, step by step, into any lower minimum that it reaches with its electrons kept, either over less than 0.2 eV or, if that minimum is no hop away, by a way no higher than its lowest hop. Values are for the settled form unless they say otherwise. Only forms with the H on metal were searched, and a hydroxyl beside trapped electrons may lie lower, as one did by 1.1 eV in r²SCAN in a cell of amorphous SnO₂. Further electrons count as the defect's if a metal within 4.2 Å of the H has a good share of them, so their trap may be a new bond beside it. Some starts at −1 moved metals, an O or the H by 1 to 3 Å to make room for one, and how fast such a form arises is unknown. The learned potential followed up only the first round of those starts, and only where that gave a new or lower form. A formation energy has the Fermi level at the conduction edge, counts O from ½O₂ and H from ½H₂ at rest, and has Kumagai and Oba's correction for a charge's images. A level (q/q′) is the Fermi level at which those charges tie. Levels are counted from the same method's conduction edge in the perfect cell, with its atoms at rest, so a negative one is in the gap and a positive one in the band. A hop moves an O or H by over 1.5 Å to another site, or changes what an H is bonded to. It keeps any trapped electrons at every minimum and saddle on its way, and in r²SCAN has a barrier back of at least 0.15 eV. Its barrier is r²SCAN's highest saddle over the start, with no zero-point energy or correction for images. Where it has several, those within 0.1 eV of that one were tested too, and some lower ones, as where its prefactor is large. Its rate adds the waiting time over any of them that lengthens the wait by a quarter or more in some method. An untested one may still be the slowest. A rate is along that one way, and counts no time in any minimum but the start. A hop's end may fall further. A single hop may be undone, so these aren't the activation energies of diffusion. Rates are from harmonic transition-state theory with quantum modes and no thermal expansion, times Skodje and Truhlar's tunnelling factor for a parabolic barrier. A prefactor is one saddle's rate divided by exp(−barrier/kT), so it includes the zero-point energy, which the barrier leaves out. Every method's rate has r²SCAN's prefactor, in which any other mode within 15 cm⁻¹ of zero counts as 15. A site that has no such form, as one that traps nothing, has no value. A hop is a site's lowest of its sort in r²SCAN, even where the defect would sooner ionise. A site has no value where none of that sort was converged, and may have none where its search suggests a lower one, so those that have one needn't be typical. Nor has it one in a method in which the hop is shallow, with a filled level at its start or a counted saddle over the conduction edge or within 0.3 eV of it. Two sites of a cell that give the same values, as where they lead to one form, count once. Each quantity is over the sites that have it in all the methods shown, and a method that lacks over a fifth of its sites isn't shown. Sites are grouped by the metals about the vacant site, the hydroxyl's O or the hydride, and for a level about the O that was taken out.", "film's_making": "The film is modelled by 6 cubic and periodic cells of 165 atoms, with no surface and no hydrogen of their own. They're fully oxidised (Al at +3, Sn at +4, Zn at +2), so no cation dopes them, and they have no carriers. A learned potential cooled each from a melt, at 30 K/ps from 1,900 to 700 K, at no pressure. Its cations began mixed at random, and cells so small can't show whether they would separate. r²SCAN relaxed the cells to zero pressure, though a cube keeps a shear stress, mostly of 1 to 2 GPa, and aged them: it put a vacancy (neutral, and +2) or a proton at each O, or a hydride beside each metal atom, relaxed, undid that and relaxed again, and kept forms that were over 0.04 eV lower with no O–O or metal–metal bond. A wider search can still find lower ones. A sputtered or ALD film isn't made so, and its structure may differ.", "known_errors": {"levels": "A random sample of defects was repeated, across some tens of amorphous oxides of In or Sn with various other cations. At the same structures, 34 r²SCAN levels differed in VASP by 0.03 eV, and 70 formation energies by 0.05 (root mean squares; 2 and 4% of the gap). From each method's conduction edge, 136 levels lay on average 0.53 eV higher in r²SCAN than in the RPA with G₀W₀'s edge, and 0.38 higher in HSE06 (20 and 14% of G₀W₀'s gap). DD-PBE0's and HISS's differed from the RPA's by 2 and 4% of it (root mean squares), though their gaps are 19 and 23% wider. None of those was a one-electron level, or that of a hydroxyl's own search. The following tests are of the same methods in amorphous In–Ga–Zn oxides, and not in this film. At 34 sites r²SCAN's search was repeated with twice the effort and another seed. Of their 60 forms, 49 kept their energy within 0.05 eV. Seven came out lower, by up to 0.4 eV (about 30% of r²SCAN's gap), and four higher, by up to 0.75. Forms in five compositions were relaxed again in cells eight times as large, in r²SCAN at the lower cutoff and with no new search. Some bare vacancies then gave their electrons to the band, and fell by 0.4 to 1.5 eV (30% of r²SCAN's gap or more), so the small cell can hold forms that a film wouldn't. They were all three neutral ones whose filled level lay within 0.3 eV of the conduction edge, three of 13 from there to 0.7, and seven of nine at +1 within 0.6, but none of 13 deeper forms. With electrons kept at the defect, 39 levels moved by 0.05 eV (root mean square; 4% of that gap), and 81 formation energies by 0.06, but 20 others, in which more than five atoms move over 0.5 Å, by 0.18 (15%). Those tests were made before starts that rearrange the film were added at −1. With about twice the starts, that form's energy then stayed within 0.05 eV at 11 of 16 sites, fell at two, by up to 0.7 eV (about half of r²SCAN's gap), and rose at three, by up to 0.5. In cells eight times as large, 20 forms with two electrons trapped beside one H were relaxed again too. Five of the nine whose filled level lay over r²SCAN's conduction edge or within 0.3 eV of it gave them to the band, but none of 11 deeper ones. With their electrons kept, their levels moved by 0.05 eV (root mean square; 3% of r²SCAN's gap).", "hops": "A random sample of defects was repeated, across some tens of amorphous oxides of In or Sn with various other cations. At the same structures, 55 r²SCAN barriers differed in VASP by 0.04 eV (root mean square; 5% of their mean). Against the RPA at the same structures, 227 barriers differed by 14% of their mean in r²SCAN, 8% in HSE06, 7% in DD-PBE0 and 18% in HISS (root mean squares). On average r²SCAN's were 7% lower, and HISS's 7% higher. The following tests are of the same methods in amorphous In–Ga–Zn oxides, and not in this film. At 34 sites r²SCAN's search was repeated with twice the effort and another seed. Of their 50 lowest barriers, 37 stayed within 0.05 eV. The rest moved by a median of 24%, and three several-fold, mostly as the defect began in another form. At the full cutoff and with opposite finite differences, 12 hops' r²SCAN prefactors moved by 0.08 of a decade (root mean square; 20%), but the harmonic approximation itself wasn't tested. Converged again in cells eight times as large, in r²SCAN at the lower cutoff, 61 barriers moved by 0.10 eV (root mean square; 12% of their mean), and most where the defect rearranges the film widely. Nine more had saddles whose filled level lay over r²SCAN's conduction edge or within 0.3 eV of it, and at least four of those ionised. Even with their electrons kept at the defect, the nine fell by 25% on average (17% in HSE06 at those structures), and two by over 75%."}, "lab_check": {"levels": "Nothing that this method gives for defects in this film has been checked against measurements. Against six measured amorphous oxides with Sn or Mg, HSE06's gaps were on average 31% too narrow, and HISS's and DD-PBE0's 12 and 15% off (root mean squares). What follows is of the same method in oxides of In, Ga and Zn alone. We found no measured thermodynamic level or formation energy of this defect in an amorphous film, so those and their trends with composition are unchecked. In crystalline ZnO, r²SCAN makes H on an O site a shallow donor, as is observed. Five of hydrogen's harmonic wavenumbers in crystalline ZnO and In₂O₃ were 5.3% from measured ones in r²SCAN (root mean square, with the stretches' anharmonicity taken out), which just misses our bar of 5%. This defect's two were 8% low and 5% high. HSE06's gap of amorphous InGaZnO₄ is 21% under measured ones, and DD-PBE0's and HISS's are 8 to 9% over.", "hops": "Nothing that this method gives for defects in this film has been checked against measurements. Against six measured amorphous oxides with Sn or Mg, HSE06's gaps were on average 31% too narrow, and HISS's and DD-PBE0's 12 and 15% off (root mean squares). What follows is of the same method in oxides of In, Ga and Zn alone. We found no measured barrier or rate that is known to be this defect's, so these values are unchecked. Models of films' anneals and transistors' drift that were built on like calculations have missed their tests against measurements."}, "density_g/cm³": 5.56, "sites": "6 in 6 cells, each chosen at random, apart from its cell's others", "mean_gap_eV": {"r²SCAN": 1.53, "HSE06": 2.68, "DD-PBE0": 3.75, "HISS": 3.6, "HSE06, relaxed": 2.73}, "sites_that_trap_no_further_electrons_in_r²SCAN,_which_alone_searched_them": 0, "other_sites_by_their_stable_charge_at_the_conduction_edge,_before_any_hop": {"r²SCAN": {"+1": 6}, "HSE06": {"+1": 5, "−1": 1}, "DD-PBE0": {"+1": 4, "−1": 2}, "HISS": {"+1": 4, "−1": 2}, "HSE06, relaxed": {"+1": 5, "−1": 1}}, "the level (+1/−1) from the conduction edge, in eV": {"sites": 6, "mean": {"r²SCAN": 0.63, "HSE06": 0.41, "DD-PBE0": -0.03, "HISS": 0.09, "HSE06, relaxed": 0.35}, "standard_deviation": {"r²SCAN": 0.33, "HSE06": 0.33, "DD-PBE0": 0.33, "HISS": 0.35, "HSE06, relaxed": 0.33}, "least": {"r²SCAN": 0.2, "HSE06": -0.05, "DD-PBE0": -0.51, "HISS": -0.45, "HSE06, relaxed": -0.1}, "most": {"r²SCAN": 1.14, "HSE06": 0.9, "DD-PBE0": 0.46, "HISS": 0.6, "HSE06, relaxed": 0.84}, "note": "At 1 of the film's sites the form at charge −1 lies over 1 eV above another trap that its search found, and such sites raise the mean. At 2 of those 6 sites it rests on a form that is shallow in r²SCAN, with a filled level over the conduction edge or within 0.3 eV of it, and half or more of such forms ionised in a larger cell of an In–Ga–Zn oxide."}, "the level (+1/−1) from the conduction edge once each charge has made the most downhill of its lowest few hops, if any, in eV": {"sites": 6, "mean": {"r²SCAN": 0.65, "HSE06": 0.44, "DD-PBE0": -0.01, "HISS": 0.1, "HSE06, relaxed": 0.39}, "standard_deviation": {"r²SCAN": 0.32, "HSE06": 0.31, "DD-PBE0": 0.32, "HISS": 0.36, "HSE06, relaxed": 0.31}, "least": {"r²SCAN": 0.27, "HSE06": 0.05, "DD-PBE0": -0.43, "HISS": -0.46, "HSE06, relaxed": 0.01}, "most": {"r²SCAN": 1.14, "HSE06": 0.9, "DD-PBE0": 0.46, "HISS": 0.6, "HSE06, relaxed": 0.84}, "note": "At 1 of the film's sites the form at charge −1 lies over 1 eV above another trap that its search found, and such sites raise the mean. At 2 of those 6 sites it rests on a form that is shallow in r²SCAN, with a filled level over the conduction edge or within 0.3 eV of it, and half or more of such forms ionised in a larger cell of an In–Ga–Zn oxide."}, "the formation energy at charge +1, in eV": {"sites": 6, "mean": {"r²SCAN": 2.9, "HSE06": 2.95, "DD-PBE0": 3.43, "HISS": 3.55, "HSE06, relaxed": 2.99}, "standard_deviation": {"r²SCAN": 0.2, "HSE06": 0.19, "DD-PBE0": 0.19, "HISS": 0.2, "HSE06, relaxed": 0.21}, "least": {"r²SCAN": 2.59, "HSE06": 2.62, "DD-PBE0": 3.09, "HISS": 3.2, "HSE06, relaxed": 2.64}, "most": {"r²SCAN": 3.19, "HSE06": 3.2, "DD-PBE0": 3.68, "HISS": 3.8, "HSE06, relaxed": 3.26}}, "the formation energy at charge −1, in eV": {"sites": 6, "mean": {"r²SCAN": 4.16, "HSE06": 3.76, "DD-PBE0": 3.37, "HISS": 3.74, "HSE06, relaxed": 3.7}, "standard_deviation": {"r²SCAN": 0.59, "HSE06": 0.6, "DD-PBE0": 0.61, "HISS": 0.65, "HSE06, relaxed": 0.6}, "least": {"r²SCAN": 3.58, "HSE06": 3.09, "DD-PBE0": 2.66, "HISS": 2.9, "HSE06, relaxed": 3.06}, "most": {"r²SCAN": 5.21, "HSE06": 4.78, "DD-PBE0": 4.39, "HISS": 4.76, "HSE06, relaxed": 4.71}, "note": "At 1 of the film's sites the form at charge −1 lies over 1 eV above another trap that its search found, and such sites raise the mean. At 2 of those 6 sites it rests on a form that is shallow in r²SCAN, with a filled level over the conduction edge or within 0.3 eV of it, and half or more of such forms ionised in a larger cell of an In–Ga–Zn oxide."}, "the trapped electrons' Kohn–Sham level, where it's the highest filled one, at charge −1, from the conduction edge, in eV": {"sites": 6, "mean": {"r²SCAN": -0.53, "HSE06": -1.2, "DD-PBE0": -2.15, "HISS": -1.77, "HSE06, relaxed": -1.26}, "standard_deviation": {"r²SCAN": 0.41, "HSE06": 0.48, "DD-PBE0": 0.51, "HISS": 0.56, "HSE06, relaxed": 0.45}, "least": {"r²SCAN": -1.21, "HSE06": -1.99, "DD-PBE0": -2.97, "HISS": -2.65, "HSE06, relaxed": -2.0}, "most": {"r²SCAN": -0.07, "HSE06": -0.64, "DD-PBE0": -1.55, "HISS": -1.09, "HSE06, relaxed": -0.77}, "note": "It leaves out any site whose level is buried in the valence band in one of these methods, and so may be too shallow. At 2 of those 6 sites it rests on a form that is shallow in r²SCAN, with a filled level over the conduction edge or within 0.3 eV of it, and half or more of such forms ionised in a larger cell of an In–Ga–Zn oxide."}, "the energy of filling the same site's vacancy from H₂, from charge 0 to +1, for each H and with electrons at the conduction edge, in eV": {"sites": 5, "mean": {"r²SCAN": -0.52, "HSE06": -0.24, "DD-PBE0": 0.18, "HISS": 0.02, "HSE06, relaxed": -0.2}, "standard_deviation": {"r²SCAN": 0.49, "HSE06": 0.47, "DD-PBE0": 0.46, "HISS": 0.47, "HSE06, relaxed": 0.47}, "least": {"r²SCAN": -1.23, "HSE06": -0.92, "DD-PBE0": -0.5, "HISS": -0.71, "HSE06, relaxed": -0.88}, "most": {"r²SCAN": 0.09, "HSE06": 0.33, "DD-PBE0": 0.75, "HISS": 0.58, "HSE06, relaxed": 0.38}}, "the energy of filling the same site's vacancy from H₂, from charge +2 to +1, for each H and with electrons at the conduction edge, in eV": {"sites": 5, "mean": {"r²SCAN": -0.43, "HSE06": -0.62, "DD-PBE0": -1.09, "HISS": -1.01, "HSE06, relaxed": -0.66}, "standard_deviation": {"r²SCAN": 0.29, "HSE06": 0.3, "DD-PBE0": 0.3, "HISS": 0.31, "HSE06, relaxed": 0.3}, "least": {"r²SCAN": -0.69, "HSE06": -0.94, "DD-PBE0": -1.41, "HISS": -1.28, "HSE06, relaxed": -0.99}, "most": {"r²SCAN": 0.02, "HSE06": -0.17, "DD-PBE0": -0.63, "HISS": -0.54, "HSE06, relaxed": -0.22}}, "the barrier of the lowest hop found at charge +1 (from H on metal to a hydroxyl), in eV": {"sites": 6, "mean": {"r²SCAN": 1.23, "HSE06": 1.27, "DD-PBE0": 1.32, "HISS": 1.46, "HSE06, relaxed": 1.26}, "standard_deviation": {"r²SCAN": 0.34, "HSE06": 0.36, "DD-PBE0": 0.37, "HISS": 0.41, "HSE06, relaxed": 0.36}, "least": {"r²SCAN": 0.7, "HSE06": 0.7, "DD-PBE0": 0.74, "HISS": 0.87, "HSE06, relaxed": 0.7}, "most": {"r²SCAN": 1.72, "HSE06": 1.8, "DD-PBE0": 1.87, "HISS": 2.11, "HSE06, relaxed": 1.79}}, "log10 of the rate per second of the lowest hop found at charge +1 (from H on metal to a hydroxyl), at 100 °C": {"sites": 6, "mean": {"r²SCAN": -1.5, "HSE06": -2.1, "DD-PBE0": -2.8, "HISS": -4.8, "HSE06, relaxed": -2.1}, "standard_deviation": {"r²SCAN": 4.2, "HSE06": 4.4, "DD-PBE0": 4.6, "HISS": 5.0, "HSE06, relaxed": 4.4}}, "log10 of the rate per second of the lowest hop found at charge +1 (from H on metal to a hydroxyl), at 250 °C": {"sites": 6, "mean": {"r²SCAN": 2.7, "HSE06": 2.4, "DD-PBE0": 1.9, "HISS": 0.5, "HSE06, relaxed": 2.4}, "standard_deviation": {"r²SCAN": 2.9, "HSE06": 3.1, "DD-PBE0": 3.2, "HISS": 3.5, "HSE06, relaxed": 3.1}}, "log10 of the rate per second of the lowest hop found at charge +1 (from H on metal to a hydroxyl), at 400 °C": {"sites": 6, "mean": {"r²SCAN": 5.2, "HSE06": 4.9, "DD-PBE0": 4.5, "HISS": 3.4, "HSE06, relaxed": 4.9}, "standard_deviation": {"r²SCAN": 2.2, "HSE06": 2.4, "DD-PBE0": 2.4, "HISS": 2.7, "HSE06, relaxed": 2.4}}, "the barrier of the lowest hop found at charge +1 (H moves among the metals), in eV": {"sites": 5, "mean": {"r²SCAN": 1.62, "HSE06": 1.61, "DD-PBE0": 1.61, "HISS": 1.6, "HSE06, relaxed": 1.61}, "standard_deviation": {"r²SCAN": 0.69, "HSE06": 0.67, "DD-PBE0": 0.68, "HISS": 0.69, "HSE06, relaxed": 0.67}, "least": {"r²SCAN": 0.45, "HSE06": 0.47, "DD-PBE0": 0.45, "HISS": 0.42, "HSE06, relaxed": 0.47}, "most": {"r²SCAN": 2.1, "HSE06": 2.1, "DD-PBE0": 2.08, "HISS": 2.12, "HSE06, relaxed": 2.11}}, "log10 of the rate per second of the lowest hop found at charge +1 (H moves among the metals), at 100 °C": {"sites": 5, "mean": {"r²SCAN": -9.2, "HSE06": -9.0, "DD-PBE0": -8.9, "HISS": -8.8, "HSE06, relaxed": -9.0}, "standard_deviation": {"r²SCAN": 9.1, "HSE06": 8.7, "DD-PBE0": 8.8, "HISS": 8.9, "HSE06, relaxed": 8.8}}, "log10 of the rate per second of the lowest hop found at charge +1 (H moves among the metals), at 250 °C": {"sites": 5, "mean": {"r²SCAN": -2.8, "HSE06": -2.7, "DD-PBE0": -2.6, "HISS": -2.6, "HSE06, relaxed": -2.7}, "standard_deviation": {"r²SCAN": 6.4, "HSE06": 6.1, "DD-PBE0": 6.1, "HISS": 6.2, "HSE06, relaxed": 6.2}}, "log10 of the rate per second of the lowest hop found at charge +1 (H moves among the metals), at 400 °C": {"sites": 5, "mean": {"r²SCAN": 0.7, "HSE06": 0.8, "DD-PBE0": 0.8, "HISS": 0.9, "HSE06, relaxed": 0.8}, "standard_deviation": {"r²SCAN": 4.9, "HSE06": 4.7, "DD-PBE0": 4.7, "HISS": 4.7, "HSE06, relaxed": 4.7}}}